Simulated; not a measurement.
{"formula": "BiMgO3", "space_group": "R3", "property": "electric field gradients and quadrupole couplings", "method": {"name": "r²SCAN", "program": "dft", "known_error": "In our tests on 74 crystals, 83 quadrupole couplings of various elements lay typically 10% from the measured ones, and within 25% four times in five, though small ones can be far off."}, "notes": ["The gradients are for atoms at rest. Vzz is the tensor's principal value of largest size. A coupling is the size of eQVzz/h, for the isotope's tabulated quadrupole moment Q (Stone, IAEA, INDC(NDS)-0833, 2021, and for Bi arXiv:2503.19488). A site's number counts its element's sites in the structure's order. The gradients are calculated with harder PAW data than usual, which can change the gradients at elements other than Bi by about a tenth.", "Spin–orbit coupling is left out, which can move the gradients at and beside Bi. In our tests it moved some heavy elements' by next to nothing, and Bi's in Bi₂Se₃ by over half.", "The remaining notes are on the crystal's structure and ground state.", "The gap in r²SCAN is typically 20 to 30% too narrow, by our tests."], "structure": {"cell": {"a": 5.542, "c": 14.216}, "sites": [["Bi", "3a", 0, 0, 0], ["Bi", "3a", 0, 0, 0.2738], ["Mg", "3a", 0, 0, 0.4829], ["Mg", "3a", 0, 0, 0.7745], ["O", "9b", 0.017, 0.313, 0.8731], ["O", "9b", 0.0289, 0.6151, 0.0435]], "relaxed_in": "r²SCAN", "starting_structure": "a calculated one from the Alexandria database"}, "values": {"sites": {"Bi1": {"Vzz_1e21_V_per_m2": 23.4, "asymmetry": 0.0, "Vzz_axis": "along c", "isotope": "209Bi", "quadrupole_coupling_size_MHz": 239, "highest_NQR_line_MHz": 39.8}, "Bi2": {"Vzz_1e21_V_per_m2": 4.2, "asymmetry": 0.0, "Vzz_axis": "along c", "isotope": "209Bi", "quadrupole_coupling_size_MHz": 42.8, "highest_NQR_line_MHz": 7.14}, "Mg1": {"Vzz_1e21_V_per_m2": 0.55, "asymmetry": 0.0, "isotope": "25Mg", "quadrupole_coupling_size_MHz": 2.65, "highest_NQR_line_MHz": 0.794}, "Mg2": {"Vzz_1e21_V_per_m2": 0.66, "asymmetry": 0.0, "isotope": "25Mg", "quadrupole_coupling_size_MHz": 3.2, "highest_NQR_line_MHz": 0.96}, "O1": {"Vzz_1e21_V_per_m2": 9.6, "asymmetry": 0.47, "isotope": "17O", "quadrupole_coupling_size_MHz": 5.94, "highest_NQR_line_MHz": 1.71}, "O2": {"Vzz_1e21_V_per_m2": 7.01, "asymmetry": 0.59, "isotope": "17O", "quadrupole_coupling_size_MHz": 4.34, "highest_NQR_line_MHz": 1.23}}}, "ground_state": {"method": "r²SCAN", "program": "dft", "energy_above_hull_meV_per_atom": 76, "magnetic_order": "none"}, "notes_on_the_results": {"notes": ["By Löwdin's projections, Bi1's p orbital along the axis of Vzz holds 0.53 electrons, and the two across it 0.55 each on average; Bi2's p orbital along the axis of Vzz holds 0.59 electrons, and the two across it 0.58 each on average. These counts move charge from anions to cations, so they compare only between sites with like neighbours, and to about 0.03 electron. In our tests an imbalance of under 0.2 electron followed the gradient poorly."]}, "run_times": {"this_property": ["r²SCAN single point with electric field gradients (10 atoms, 7×7×7 k-mesh, 800 eV cutoff): 52 s on 4 vCPUs (Intel Xeon).", "r²SCAN single point (10 atoms, 7×7×7 k-mesh): 15 s on 4 vCPUs (AMD EPYC).", "Together these used 4.5 vCPU-minutes."]}}